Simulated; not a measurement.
{"material": "amorphous Hf₅₉Ge₂₂Ta₁₉ oxide", "family": "optical oxide films and glasses", "design": {"base": "Hf", "second": "Ta", "second_percent": 19, "third": "Ge", "third_percent": 22, "fourth": null, "fourth_percent": 0}, "nominal_atomic_percent": {"Ge": 7.11, "Hf": 19.06, "O": 67.69, "Ta": 6.14}, "method": "One cell of this glass, which learned potentials quenched from the melt and DFT then relaxed. One cell's values scatter about the glass's. Springs kept the hot anions from pairing. So fast a quench leaves more disorder than a real glass has, and the composition may really crystallise or unmix. VASP then calculated the cells in r²SCAN+rVV10 at one k-point, without spin. A cell counts as relaxed if no force is over 0.15 eV/Å. A learned potential proposes how the ions follow a strain or a field, and directions in which it slides are pinned. That can leave one cell's modulus a fifth too high. The moduli are Voigt's averages, an upper bound. Neighbours are counted within 1.32 times the cation's usual distance to its three nearest anions, and their means are over the cations. The mean bond length averages each kind of bond's median. The formation energy is from the elements' crystals and molecules, whose runs had their own cutoff and k-meshes, with no correction. The electrons' responses are plain r²SCAN's. The spectrum is of independent electrons on a finer mesh, with the empty bands raised by HSE06's shift. Tauc's line is fitted where α is 30,000 to 200,000 per cm, and no gap is given where it ends well below the cells' lowest transitions. The index is at 633 nm, from ε∞ in a finite field, with that spectrum's dispersion.", "check_against_measurements": {"summary": "Against measurements on dense films and bulk glasses of oxides and oxynitrides, this method's mean error, and its root-mean-square error in a change, were: density 1% low and 5% (45 cases); Young's modulus 18% low and 21% (29 cases); index 1% high and 3% (34 cases); dielectric constant κ 3% low and 37% (76 cases); Tauc gap 13% low and 23% (31 cases, and 1 with no value). Over amorphous materials of all sorts, they were 1% high and 2% for 50 bond lengths, and 1% high and 13% for 53 coordination numbers. No formation energy or thermal conductivity was compared.", "properties": {"density": {"bar": "met", "least_change_taken_as_resolved": "12%"}, "Young's modulus": {"bar": "missed, with an error in a change of 21% (23% among films), against a bar of 11% and 64% for predicting no change", "least_change_taken_as_resolved": "26%"}, "refractive index": {"bar": "missed, with an error in a change of 4.1% among films, against a bar of 3.5% and 19% for predicting no change", "least_change_taken_as_resolved": "7%"}, "dielectric constant κ": {"bar": "missed, with an error in a change of 37% (45% among films), against a bar of 15% and 90% for predicting no change", "least_change_taken_as_resolved": "57%"}, "Tauc gap": {"bar": "missed, with an error in a change of 23%, against a bar of 9% and 39% for predicting no change", "least_change_taken_as_resolved": "26%"}, "mean bond length": {"bar": "missed, with an error in a change of 2.7% among films, against a bar of 2% and 22% for predicting no change", "least_change_taken_as_resolved": "4%"}, "mean coordination number": {"bar": "missed, with an error in a change of 13% (15% among films), against a bar of 10% and 69% for predicting no change", "least_change_taken_as_resolved": "17%"}}}, "atoms_in_the_cell": {"Ge": 7, "Hf": 19, "O": 67, "Ta": 6}, "density_g_per_cm3": 8.142, "youngs_modulus_gpa": 122.01, "mean_coordination": 5.969, "mean_bond_length_angstrom": 2.041, "formation_energy_ev_per_atom": -3.155, "bulk_modulus_gpa": 95.175, "shear_modulus_gpa": 47.425, "failures": [], "structure_from_the_learned_potential": {"cubic_cell_side_angstrom": 10.804, "positions_angstrom": {"Ge": [[4.603, 6.365, 8.572], [0.411, 5.29, 6.063], [5.458, 1.581, 0.221], [3.103, 4.848, 10.34], [10.05, 9.073, 2.276], [2.427, 2.654, 1.085], [5.725, 8.63, 7.026]], "Hf": [[2.545, 7.858, 6.705], [5.117, 3.89, 2.842], [8.634, 0.254, 10.617], [8.703, 7.494, 9.72], [6.948, 1.307, 3.12], [4.503, 3.185, 7.849], [2.559, 10.357, 10.795], [6.326, 4.587, 10.707], [8.68, 4.469, 4.298], [3.076, 0.236, 7.604], [10.552, 10.175, 7.785], [0.742, 2.287, 8.73], [6.999, 0.948, 7.959], [7.775, 9.46, 4.979], [10.237, 0.967, 5.015], [9.954, 4.194, 0.067], [10.5, 1.447, 1.949], [1.141, 3.817, 3.732], [8.396, 4.469, 7.849]], "O": [[10.164, 10.275, 0.937], [6.267, 10.159, 3.819], [5.257, 3.032, 9.756], [5.694, 7.813, 8.566], [5.868, 0.273, 1.522], [9.031, 0.504, 8.624], [10.142, 2.036, 10.692], [9.64, 9.96, 6.011], [7.963, 6.207, 3.702], [7.085, 3.342, 3.647], [5.851, 5.053, 8.064], [0.653, 3.369, 1.703], [8.182, 0.771, 4.705], [10.427, 8.42, 8.791], [1.309, 1.685, 4.129], [4.031, 9.28, 0.784], [2.867, 7.383, 8.691], [10.532, 10.691, 3.33], [8.848, 8.746, 3.522], [3.38, 0.882, 5.704], [3.729, 4.028, 0.985], [1.92, 7.377, 4.913], [4.807, 3.816, 5.986], [8.011, 9.309, 10.079], [10.308, 3.853, 8.707], [9.723, 4.338, 6.269], [0.903, 6.513, 7.237], [0.165, 1.336, 6.909], [3.744, 10.349, 9.276], [6.904, 9.978, 6.923], [6.165, 2.828, 1.277], [2.164, 5.416, 2.888], [2.647, 2.255, 7.974], [7.425, 4.94, 5.899], [8.113, 4.018, 9.941], [3.316, 4.816, 8.564], [4.111, 9.255, 6.694], [9.937, 2.744, 3.81], [6.202, 5.274, 1.788], [1.684, 4.164, 5.663], [2.99, 2.95, 2.915], [6.47, 8.083, 2.003], [4.67, 5.906, 10.32], [1.852, 3.347, 10.272], [1.19, 0.312, 9.147], [7.374, 6.388, 10.737], [9.215, 7.757, 1.215], [1.438, 8.664, 10.638], [6.763, 0.958, 9.977], [1.601, 9.6, 7.02], [1.925, 6.02, 0.026], [5.025, 1.922, 3.654], [1.594, 1.018, 1.266], [8.983, 4.899, 1.663], [6.51, 7.774, 5.689], [8.391, 6.428, 8.109], [0.816, 8.271, 2.439], [10.661, 5.424, 4.298], [3.951, 7.828, 2.974], [4.246, 6.582, 6.703], [3.717, 1.4, 0.431], [5.037, 1.212, 7.671], [3.492, 10.371, 3.15], [7.393, 2.727, 7.424], [10.334, 6.164, 10.145], [8.435, 1.215, 1.733], [5.034, 5.486, 4.059]], "Ta": [[5.631, 5.481, 5.793], [5.081, 9.325, 2.295], [2.214, 7.225, 3.116], [1.105, 7.234, 9.576], [3.237, 1.176, 3.955], [7.76, 6.647, 1.907]]}}, "structure_relaxed_by_dft": {"cubic_cell_side_angstrom": 10.73, "positions_angstrom": {"Ge": [[4.705, 6.249, 8.516], [0.311, 5.238, 6.1], [5.361, 1.499, 0.183], [3.139, 4.707, 10.145], [9.929, 8.994, 2.246], [2.381, 2.633, 1.088], [5.787, 8.492, 7.018]], "Hf": [[2.675, 7.772, 6.668], [4.984, 3.819, 2.754], [8.568, 0.329, 10.586], [8.551, 7.526, 9.652], [6.811, 1.278, 3.124], [4.846, 3.166, 7.653], [2.515, 10.28, 0.053], [6.277, 4.489, 10.584], [8.538, 4.439, 4.25], [3.233, 0.234, 7.582], [10.577, 10.135, 7.753], [0.997, 2.392, 8.397], [7.076, 0.867, 7.878], [7.803, 9.41, 4.93], [10.123, 0.999, 4.981], [9.991, 4.215, 0.071], [10.379, 1.464, 1.98], [1.051, 3.901, 3.677], [8.277, 4.485, 7.852]], "O": [[10.105, 10.219, 0.909], [6.239, 10.059, 3.806], [5.092, 2.931, 9.723], [5.818, 7.702, 8.573], [5.802, 0.188, 1.474], [9.06, 0.584, 8.566], [9.863, 2.1, 0.082], [9.644, 9.911, 5.968], [7.339, 6.046, 3.79], [6.954, 3.293, 3.659], [6.072, 4.94, 8.392], [0.664, 3.407, 1.636], [8.061, 0.807, 4.782], [10.282, 8.398, 8.7], [1.144, 1.7, 3.953], [3.891, 9.02, 0.806], [2.936, 7.231, 8.593], [10.286, 10.558, 3.341], [8.771, 8.405, 3.508], [3.107, 0.653, 5.58], [3.649, 4.013, 1.006], [1.765, 7.337, 4.959], [5.011, 4.113, 5.946], [7.893, 9.352, 9.924], [10.378, 3.874, 8.745], [9.642, 4.138, 6.302], [0.911, 6.435, 7.277], [0.261, 1.336, 6.776], [3.857, 10.503, 9.386], [7.012, 9.787, 6.908], [6.109, 2.725, 1.273], [1.995, 5.512, 2.818], [2.868, 2.278, 7.705], [7.427, 4.942, 5.919], [8.136, 4.023, 9.953], [3.507, 4.718, 8.361], [4.205, 9.202, 6.711], [9.782, 2.785, 3.743], [6.151, 5.181, 1.735], [1.594, 4.128, 5.629], [2.889, 3.014, 2.967], [6.373, 8.0, 1.976], [4.595, 5.854, 10.292], [1.988, 3.158, 10.103], [1.266, 0.467, 9.05], [7.314, 6.344, 10.723], [9.08, 7.768, 1.143], [1.473, 8.575, 10.401], [6.715, 0.98, 9.852], [1.71, 9.45, 7.142], [1.738, 5.699, 10.488], [4.883, 1.874, 3.657], [1.497, 1.01, 1.262], [8.978, 4.981, 1.898], [6.531, 7.739, 5.575], [8.408, 6.421, 8.01], [0.847, 8.325, 2.396], [10.447, 5.472, 4.369], [3.957, 7.889, 3.29], [4.498, 6.61, 6.61], [3.667, 1.355, 0.672], [5.132, 1.104, 7.416], [3.339, 10.335, 2.96], [7.126, 2.756, 7.468], [10.174, 6.221, 10.102], [8.314, 1.06, 1.831], [4.704, 5.451, 3.838]], "Ta": [[5.796, 5.742, 5.303], [5.007, 9.232, 2.264], [2.191, 7.292, 3.179], [1.037, 7.121, 9.369], [3.087, 1.153, 3.868], [7.68, 6.563, 1.923]]}}, "run_times": ["melt and quench on the learned potential PET-MAD-S 1.6 (with VASP's single points, to correct its pressure), 6 runs (99 atoms): 6,702 to 9,359 s each on 4 vCPUs (AMD EPYC).", "r²SCAN+rVV10 relaxation in VASP, 6 runs (99 atoms): 515 to 2,202 s each on 16 vCPUs (AMD EPYC, Intel Xeon).", "r²SCAN response to a field in VASP, 4 runs (99 atoms): 994 to 2,669 s each on 16 vCPUs (AMD EPYC, Intel Xeon).", "r²SCAN+rVV10 force constants in VASP, 4 runs (99 atoms): 903 to 2,038 s each on 16 vCPUs (AMD EPYC, Intel Xeon).", "r²SCAN+rVV10 elastic constants in VASP, 6 runs (99 atoms): 2,076 to 3,115 s each on 16 vCPUs (AMD EPYC, Intel Xeon).", "HSE06 levels in VASP, 4 runs (99 atoms): 216 to 459 s each on 16 vCPUs (AMD EPYC).", "r²SCAN optical spectrum in VASP, 4 runs (99 atoms): 481 to 1,182 s each on 16 vCPUs (AMD EPYC, Intel Xeon)."]}